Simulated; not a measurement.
{"formula": "C14H13N2O6V", "space_group": "P-1", "property": "effective masses", "method": {"name": "r²SCAN+rVV10 without spin–orbit coupling or phonons, as the bare bands' conductivity masses, averaged over each edge's carriers at 300 K", "program": "The DFT code and BoltzTraP2 26.3.1", "known_error": "We have no test on crystals of molecules or on bands as narrow as its electrons', whose masses depend strongly on the functional, and whose real carriers often hop as small polarons."}, "notes": ["A carrier's mass is the harmonic mean over directions.", "The distance to the next band is the least at one k-point, among the states within 0.1 eV of the edge.", "A density-of-states mass gives the effective density of states at 300 K, and can lie under the conductivity mass where a band isn't parabolic.", "Values are capped at 50 mₑ. A heavier mass is only rough, and the interpolation's noise can make it far too light.", "Coordinates of k are in the reciprocal axes of the conventional cell."], "caution": "Some of these results are doubtful; see the notes after them.", "values": {"electron_mass_mₑ": 31, "electron_masses_by_direction_mₑ": {"at 25° from [101]": 22, "at 11° from [10−1]": 29, "at 8° from the normal to the ac plane": "over 50"}, "electron_density_of_states_mass_mₑ": 13, "effective_density_of_conduction_states_at_300_K_per_cm3": 1.2e+21, "conduction_bottom_at": "near k = (0.17, −0.08, 0.13)", "distance_to_the_next_conduction_band_eV": 0.02, "hole_mass_mₑ": 2.7, "hole_masses_by_direction_mₑ": {"at 14° from b": 1.2, "at 14° from [10−1]": 5.8, "at 25° from the normal to the bc plane": 12}, "hole_density_of_states_mass_mₑ": 4.6, "effective_density_of_valence_states_at_300_K_per_cm3": 2.5e+20, "valence_top_at": "near k = (−0.33, 0.09, 0.13)", "distance_to_the_next_valence_band_eV": 0.03}, "structure": {"cell": {"a": 7.452, "b": 9.774, "c": 9.606, "alpha": 94.67, "beta": 99.75, "gamma": 96.89}, "sites": [["N", "2i", 0.0292, 0.1936, 0.3555], ["N", "2i", 0.0603, 0.0595, 0.3284], ["H", "2i", 0.1269, 0.3872, 0.0432], ["H", "2i", 0.1284, 0.3522, 0.569], ["H", "2i", 0.1998, 0.387, 0.23], ["H", "2i", 0.2425, 0.0853, 0.5164], ["H", "2i", 0.3416, 0.6384, 0.9466], ["H", "2i", 0.3558, 0.3734, 0.8278], ["H", "2i", 0.3612, 0.4462, 0.1236], ["H", "2i", 0.3638, 0.1525, 0.2206], ["H", "2i", 0.3867, -0.0143, 0.1412], ["H", "2i", 0.4128, 0.9159, 0.6139], ["H", "2i", 0.4178, 0.5264, 0.3748], ["H", "2i", 0.4477, 0.1361, 0.0575], ["H", "2i", 0.5299, 0.6882, 0.5902], ["V", "2i", 0.1001, 0.0525, 0.8563], ["C", "2i", 0.0953, 0.7786, 0.7484], ["C", "2i", 0.1579, 0.6454, 0.7462], ["C", "2i", 0.1678, 0.4359, 0.6535], ["C", "2i", 0.1814, 0.0149, 0.4219], ["C", "2i", 0.1786, 0.7905, 0.2833], ["C", "2i", 0.2179, 0.4413, 0.1373], ["C", "2i", 0.2407, 0.8819, 0.4078], ["C", "2i", 0.2399, 0.6594, 0.2726], ["C", "2i", 0.2747, 0.5881, 0.8437], ["C", "2i", 0.2807, 0.452, 0.7831], ["C", "2i", 0.3519, 0.0886, 0.1198], ["C", "2i", 0.3676, 0.8438, 0.519], ["C", "2i", 0.3665, 0.625, 0.3834], ["C", "2i", 0.4305, 0.7175, 0.5057], ["O", "2i", 0.0656, 0.8257, 0.1748], ["O", "2i", 0.0915, 0.5527, 0.6304], ["O", "2i", 0.1655, 0.8678, 0.8579], ["O", "2i", 0.1681, 0.0772, 0.0467], ["O", "2i", 0.1662, 0.5769, 0.1518], ["O", "2i", 0.2693, 0.1205, 0.7936]], "relaxed_in": "r²SCAN+rVV10", "starting_structure": "a measured one from the Crystallography Open Database"}, "ground_state": {"method": "r²SCAN+rVV10", "program": "dft", "energy_above_hull_meV_per_atom": 282, "magnetic_order": "none"}, "notes_on_the_results": {"notes": ["Electrons, whose edge lies at a point near k = (0.17, −0.08, 0.13): 22.1 mₑ at 25° from [101], 29.2 at 11° from [10−1] and 63 at 8° from the normal to the ac plane, with a harmonic mean of 31.5. Their density-of-states mass, with all bands and valleys, is 13.5 mₑ. At the edge's own wavevector, the next band lies 0.14 eV higher. Among the states within 0.1 eV of the edge, that vertical distance falls to about 0.02 eV.", "HSE06 puts the conduction bottom at zone-boundary point k = (0, 0, 0.5), so the electrons' masses may differ from these.", "The remaining notes are on the crystal's structure and ground state.", "Its volume ends 7% smaller than in the measured structure from which it began. The calculation leaves out thermal and zero-point expansion.", "In our tests on crystals of molecules, so narrow a gap in r²SCAN+rVV10 was typically 25 to 40% narrower than HSE06's."]}, "run_times": {"this_property": ["r²SCAN+rVV10 single point with band energies, 6 runs (72 atoms, 18 k-points): from 7 s (bands at 2 k-points) to 53 s (bands at 320 k-points) on 16 vCPUs (AMD EPYC), summing to 3.4 min.", "BoltzTraP2, band interpolation and Boltzmann transport (72 atoms, 6 bands, 562 irreducible k-points): 5 s on 4 vCPUs (AMD EPYC).", "Together these used 55 vCPU-minutes."]}}